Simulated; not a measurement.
{"formula": "CaMgZnF6", "space_group": "P-31c", "property": "electronic permittivity and Born charges", "method": {"name": "HSE06 perturbation theory, with the ions held, on the structure from r²SCAN", "program": "dft", "known_error": "In our tests of HSE06 on 19 crystals without moments, the electronic permittivity was typically 2% from the measured one, and at worst 35% too low."}, "notes": ["The indices and the reflectance, at normal incidence, hold well below the gap and above the vibrations, and the polarisability is by Clausius and Mossotti's relation. A single permittivity is a mean over directions, and the single index and the reflectance follow from the mean electronic permittivity. The principal indices are listed lowest first, and the birefringence is their spread.", "Tensors have x along a and y in the plane of a and b, and a Born tensor is that of the atom at its site's listed position, with a row for each direction of the field.", "The structure's stability wasn't tested in HSE06.", "The remaining notes are on the crystal's structure and ground state.", "The gap of a halide in r²SCAN is typically 25 to 35% too narrow, by our tests."], "values": {"electronic_permittivity": 2.04, "refractive_index": 1.43, "principal_refractive_indices": [1.416, 1.432, 1.432], "birefringence": 0.016, "reflectance_below_the_gap": 0.031, "electronic_polarisability_Å3_per_formula_unit": 7.0, "electronic_permittivity_tensor": [[2.05, 0, 0], [0, 2.05, 0], [0, 0, 2.01]], "born_charges_e": [{"site": "Ca", "mean": 2.37, "tensor": [[2.32, -0.06, 0], [0.06, 2.32, 0], [0, 0, 2.49]]}, {"site": "Mg", "mean": 1.99, "tensor": [[2.09, 0, 0], [0, 2.09, 0], [0, 0, 1.78]]}, {"site": "Zn", "mean": 2.17, "tensor": [[2.26, 0, 0], [0, 2.26, 0], [0, 0, 2.0]]}, {"site": "F", "mean": -1.09, "tensor": [[-1.17, 0.01, 0.21], [0.01, -1.05, -0.22], [0.22, -0.23, -1.05]]}]}, "structure": {"cell": {"a": 5.21, "c": 9.728}, "sites": [["Ca", "2b", 0, 0, 0], ["Mg", "2c", "1/3", "2/3", 0.25], ["Zn", "2d", "2/3", "1/3", 0.25], ["F", "12i", 0.0066, 0.3568, 0.1385]], "relaxed_in": "r²SCAN", "starting_structure": "a calculated one from the Alexandria database"}, "ground_state": {"method": "r²SCAN", "program": "dft", "energy_above_hull_meV_per_atom": 21, "magnetic_order": "none"}, "run_times": {"this_property": ["HSE06 single point (18 atoms, 12 k-points): 22 s on 16 vCPUs (Intel Xeon).", "HSE06 DFPT permittivity and Born charges with their ground state (18 atoms, 12 k-points, further k-points of its own for the field's response): 24 s on 16 vCPUs (AMD EPYC).", "Together these used 12 vCPU-minutes."]}}